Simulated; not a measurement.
{"material": "amorphous Zn₆₀Mg₂₁Ga₁₁In₈ oxide", "family": "amorphous oxide semiconductors", "design": {"base": "Zn", "second": "In", "second_percent": 8, "third": "Ga", "third_percent": 11, "fourth": "Mg", "fourth_percent": 21}, "nominal_atomic_percent": {"Ga": 5.25, "In": 3.82, "Mg": 10.02, "O": 52.27, "Zn": 28.64}, "method": "One cell of this glass, which learned potentials quenched from the melt and DFT then relaxed. One cell's values scatter about the glass's. Springs kept the hot anions from pairing. So fast a quench leaves more disorder than a real glass has, and the composition may really crystallise or unmix. VASP then calculated the cells in r²SCAN+rVV10 at one k-point, without spin. A cell counts as relaxed if no force is over 0.15 eV/Å. A learned potential proposes how the ions follow a strain or a field, and directions in which it slides are pinned. That can leave one cell's modulus a fifth too high. The moduli are Voigt's averages, an upper bound. Neighbours are counted within 1.32 times the cation's usual distance to its three nearest anions, and their means are over the cations. The mean bond length averages each kind of bond's median. The formation energy is from the elements' crystals and molecules, whose runs had their own cutoff and k-meshes, with no correction. The electrons' responses are plain r²SCAN's. The spectrum is of independent electrons on a finer mesh, with the empty bands raised by HSE06's shift. Tauc's line is fitted where α is 30,000 to 200,000 per cm, and no gap is given where it ends well below the cells' lowest transitions. The index is at 633 nm, from ε∞ in a finite field, with that spectrum's dispersion.", "check_against_measurements": {"summary": "Against measurements on dense films and bulk glasses of oxides and oxynitrides, this method's mean error, and its root-mean-square error in a change, were: density 1% low and 5% (45 cases); Young's modulus 18% low and 21% (29 cases); index 1% high and 3% (34 cases); dielectric constant κ 3% low and 37% (76 cases); Tauc gap 13% low and 23% (31 cases, and 1 with no value). Over amorphous materials of all sorts, they were 1% high and 2% for 50 bond lengths, and 1% high and 13% for 53 coordination numbers. No formation energy or thermal conductivity was compared.", "properties": {"density": {"bar": "met", "least_change_taken_as_resolved": "12%"}, "Young's modulus": {"bar": "missed, with an error in a change of 21% (23% among films), against a bar of 11% and 64% for predicting no change", "least_change_taken_as_resolved": "26%"}, "refractive index": {"bar": "missed, with an error in a change of 4.1% among films, against a bar of 3.5% and 19% for predicting no change", "least_change_taken_as_resolved": "7%"}, "dielectric constant κ": {"bar": "missed, with an error in a change of 37% (45% among films), against a bar of 15% and 90% for predicting no change", "least_change_taken_as_resolved": "57%"}, "mean bond length": {"bar": "missed, with an error in a change of 2.7% among films, against a bar of 2% and 22% for predicting no change", "least_change_taken_as_resolved": "4%"}, "mean coordination number": {"bar": "missed, with an error in a change of 13% (15% among films), against a bar of 10% and 69% for predicting no change", "least_change_taken_as_resolved": "17%"}}}, "atoms_in_the_cell": {"Ga": 6, "In": 4, "Mg": 10, "O": 54, "Zn": 29}, "density_g_per_cm3": 5.243, "youngs_modulus_gpa": 111.682, "mean_coordination": 4.388, "mean_bond_length_angstrom": 1.992, "formation_energy_ev_per_atom": -1.892, "bulk_modulus_gpa": 107.84, "shear_modulus_gpa": 42.068, "failures": [], "structure_from_the_learned_potential": {"cubic_cell_side_angstrom": 10.755, "positions_angstrom": {"Ga": [[3.977, 2.828, 4.369], [0.181, 0.027, 10.198], [2.054, 0.541, 5.83], [0.504, 7.975, 9.58], [7.789, 3.632, 0.244], [5.756, 8.823, 9.635]], "In": [[7.152, 8.405, 5.008], [5.44, 6.206, 7.567], [10.325, 5.791, 0.339], [6.421, 10.186, 1.889]], "Mg": [[6.026, 3.253, 6.259], [8.292, 0.548, 10.208], [9.36, 8.706, 1.702], [2.553, 6.566, 8.147], [5.125, 4.861, 1.707], [5.508, 1.099, 9.776], [7.959, 10.183, 7.479], [4.677, 7.858, 2.482], [9.18, 2.397, 5.297], [2.916, 9.752, 8.354]], "O": [[5.936, 6.168, 2.877], [10.105, 1.369, 0.408], [6.782, 10.291, 9.2], [1.581, 3.318, 9.582], [4.979, 3.127, 2.756], [9.018, 5.625, 7.004], [9.182, 4.282, 10.018], [1.644, 1.639, 7.282], [8.645, 0.583, 5.825], [4.239, 2.76, 10.2], [6.394, 9.881, 6.269], [8.644, 6.851, 1.22], [4.901, 0.41, 0.823], [3.102, 9.812, 6.234], [8.072, 3.867, 2.057], [10.239, 2.226, 3.603], [6.506, 6.535, 5.721], [1.98, 0.104, 9.833], [8.842, 8.576, 6.747], [8.293, 10.192, 1.056], [2.198, 1.69, 1.532], [8.827, 8.483, 3.784], [4.237, 0.584, 8.346], [2.7, 1.464, 4.412], [0.386, 10.508, 5.839], [4.007, 8.364, 9.245], [7.524, 3.415, 5.017], [3.372, 6.984, 3.781], [0.607, 7.021, 2.209], [5.257, 1.666, 5.42], [1.612, 6.537, 10.044], [0.159, 9.101, 0.239], [6.698, 7.301, 8.892], [0.783, 7.448, 5.377], [0.496, 4.338, 1.53], [9.828, 2.89, 7.124], [3.085, 8.818, 1.486], [4.032, 5.396, 8.904], [7.152, 2.124, 10.228], [4.537, 4.263, 5.479], [3.687, 6.757, 6.504], [5.787, 9.121, 3.536], [1.498, 5.122, 7.107], [10.67, 10.05, 2.772], [9.658, 0.005, 8.79], [3.454, 5.641, 1.104], [9.742, 7.023, 9.444], [7.448, 0.96, 3.113], [5.856, 8.263, 0.682], [2.362, 4.1, 3.88], [6.574, 4.248, 7.843], [1.375, 8.437, 8.055], [9.299, 5.517, 3.982], [6.369, 4.897, 0.17]], "Zn": [[9.746, 10.167, 4.506], [9.901, 4.002, 2.885], [8.616, 4.076, 8.17], [2.804, 1.807, 8.982], [8.476, 7.209, 8.044], [10.344, 7.173, 3.857], [4.931, 6.01, 4.56], [2.691, 5.072, 5.593], [3.27, 7.4, 0.094], [0.837, 3.447, 7.783], [6.846, 0.566, 4.915], [9.429, 0.818, 2.235], [0.771, 2.702, 0.478], [10.381, 0.984, 7.282], [7.811, 5.888, 2.682], [6.905, 2.815, 3.219], [0.029, 8.766, 6.666], [2.801, 8.068, 5.315], [2.822, 4.616, 10.291], [7.984, 5.252, 5.417], [1.409, 2.34, 3.236], [5.426, 4.04, 9.411], [4.771, 0.097, 6.564], [2.102, 5.69, 2.607], [2.972, 10.637, 0.804], [4.081, 2.179, 1.309], [1.287, 8.873, 2.099], [7.054, 6.752, 0.106], [10.739, 6.014, 6.413]]}}, "structure_relaxed_by_dft": {"cubic_cell_side_angstrom": 10.712, "positions_angstrom": {"Ga": [[3.954, 2.811, 4.339], [0.176, 0.034, 10.165], [2.057, 0.541, 5.786], [0.501, 7.955, 9.547], [7.776, 3.624, 0.263], [5.73, 8.802, 9.596]], "In": [[7.135, 8.355, 4.987], [5.408, 6.201, 7.546], [10.308, 5.782, 0.352], [6.395, 10.147, 1.868]], "Mg": [[5.988, 3.221, 6.256], [8.254, 0.546, 10.15], [9.326, 8.671, 1.684], [2.521, 6.548, 8.104], [5.119, 4.866, 1.718], [5.484, 1.11, 9.721], [7.944, 10.13, 7.442], [4.659, 7.851, 2.489], [9.13, 2.373, 5.286], [2.901, 9.715, 8.305]], "O": [[5.928, 6.168, 2.89], [10.03, 1.379, 0.398], [6.759, 10.271, 9.148], [1.554, 3.31, 9.535], [4.962, 3.133, 2.732], [8.98, 5.588, 7.007], [9.187, 4.263, 10.003], [1.664, 1.673, 7.22], [8.592, 0.562, 5.79], [4.214, 2.747, 10.14], [6.372, 9.801, 6.266], [8.623, 6.818, 1.242], [4.885, 0.409, 0.799], [3.088, 9.758, 6.208], [8.066, 3.861, 2.078], [10.194, 2.201, 3.612], [6.477, 6.511, 5.716], [1.964, 0.107, 9.761], [8.811, 8.522, 6.689], [8.256, 10.129, 1.017], [2.185, 1.663, 1.496], [8.782, 8.445, 3.734], [4.218, 0.575, 8.311], [2.717, 1.403, 4.335], [0.383, 10.473, 5.82], [3.982, 8.33, 9.192], [7.48, 3.385, 5.014], [3.352, 6.952, 3.744], [0.601, 6.984, 2.171], [5.236, 1.642, 5.393], [1.602, 6.498, 10.007], [0.172, 9.072, 0.264], [6.671, 7.28, 8.867], [0.786, 7.428, 5.337], [0.519, 4.32, 1.547], [9.769, 2.863, 7.1], [3.088, 8.782, 1.486], [3.998, 5.388, 8.864], [7.128, 2.128, 10.174], [4.518, 4.24, 5.47], [3.666, 6.734, 6.469], [5.765, 9.116, 3.54], [1.464, 5.126, 7.069], [10.627, 10.026, 2.76], [9.615, 10.694, 8.74], [3.452, 5.609, 1.1], [9.673, 7.031, 9.445], [7.419, 0.958, 3.072], [5.82, 8.234, 0.691], [2.334, 4.055, 3.879], [6.544, 4.234, 7.818], [1.378, 8.395, 8.016], [9.296, 5.49, 4.036], [6.353, 4.886, 0.187]], "Zn": [[9.703, 10.131, 4.484], [9.891, 3.993, 2.91], [8.575, 4.051, 8.17], [2.794, 1.82, 8.932], [8.44, 7.177, 8.016], [10.312, 7.167, 3.82], [4.899, 5.994, 4.561], [2.675, 5.042, 5.582], [3.283, 7.359, 0.09], [0.811, 3.458, 7.748], [6.799, 0.524, 4.868], [9.364, 0.824, 2.219], [0.75, 2.698, 0.471], [10.373, 0.985, 7.267], [7.806, 5.878, 2.717], [6.874, 2.812, 3.216], [0.034, 8.732, 6.642], [2.776, 8.038, 5.274], [2.788, 4.607, 10.246], [7.931, 5.211, 5.436], [1.392, 2.279, 3.205], [5.398, 4.045, 9.389], [4.765, 0.073, 6.542], [2.096, 5.646, 2.598], [2.962, 10.582, 0.776], [4.063, 2.179, 1.294], [1.29, 8.838, 2.097], [7.049, 6.741, 0.115], [10.661, 5.982, 6.314]]}}, "run_times": ["melt and quench on the learned potential PET-MAD-S 1.6 (with VASP's single points, to correct its pressure), 6 runs (96 to 103 atoms): 2,651 to 4,115 s each on 16 vCPUs (AMD EPYC, Intel Xeon).", "r²SCAN+rVV10 relaxation in VASP, 6 runs (96 to 103 atoms): 532 to 1,152 s each on 16 vCPUs (AMD EPYC, Intel Xeon).", "r²SCAN response to a field in VASP, 4 runs (96 to 103 atoms): 1,533 to 2,931 s each on 16 vCPUs (AMD EPYC, Intel Xeon).", "r²SCAN+rVV10 force constants in VASP, 4 runs (96 to 103 atoms): 1,443 to 2,809 s each on 16 vCPUs (AMD EPYC, Intel Xeon).", "r²SCAN+rVV10 elastic constants in VASP, 6 runs (96 to 103 atoms): 1,841 to 4,033 s each on 16 vCPUs (AMD EPYC, Intel Xeon).", "HSE06 levels in VASP, 4 runs (96 to 103 atoms): 233 to 395 s each on 16 vCPUs (AMD EPYC, Intel Xeon).", "r²SCAN optical spectrum in VASP, 4 runs (96 to 103 atoms): 1,055 to 1,928 s each on 16 vCPUs (AMD EPYC, Intel Xeon)."]}